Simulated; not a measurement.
{"formula": "ZrTi2Pd9", "space_group": "P4/mmm", "property": "electric field gradients and quadrupole couplings", "method": {"name": "r²SCAN", "program": "our DFT code", "known_error": "In our tests on 74 crystals, 83 quadrupole couplings of various elements lay typically 10% from the measured ones, and within 25% four times in five, though small ones can be far off."}, "notes": ["The gradients are for atoms at rest. Vzz is the tensor's principal value of largest size. A coupling is the size of eQVzz/h, for the isotope's tabulated quadrupole moment Q (Stone, IAEA, INDC(NDS)-0833, 2021). A site's number counts its element's sites in the structure's order.", "At Pd1, Pd2, Pd3 and Pd4, a coarser mesh of k-points may change the gradient by up to a quarter, or by 0.04 × 10²¹ V/m² where it is small."], "caution": "Some of these results are doubtful; see the notes after them.", "structure": {"cell": {"a": 3.932, "c": 11.766}, "sites": [["Zr", "1a", 0, 0, 0], ["Ti", "2g", 0, 0, 0.337], ["Pd", "1c", 0.5, 0.5, 0], ["Pd", "2e", 0, 0.5, 0.5], ["Pd", "2h", 0.5, 0.5, 0.3363], ["Pd", "4i", 0, 0.5, 0.1727]], "relaxed_in": "r²SCAN", "starting_structure": "a calculated one from the Alexandria database"}, "values": {"sites": {"Zr": {"Vzz_1e21_V_per_m2": null}, "Ti": {"Vzz_1e21_V_per_m2": 0.03}, "Pd1": {"Vzz_1e21_V_per_m2": -10.3, "asymmetry": 0.0, "isotope": "105Pd", "quadrupole_coupling_size_MHz": 165, "highest_NQR_line_MHz": 49.4}, "Pd2": {"Vzz_1e21_V_per_m2": -8.09, "asymmetry": 0.08, "isotope": "105Pd", "quadrupole_coupling_size_MHz": 129, "highest_NQR_line_MHz": 38.7}, "Pd3": {"Vzz_1e21_V_per_m2": -7.78, "asymmetry": 0.0, "isotope": "105Pd", "quadrupole_coupling_size_MHz": 124, "highest_NQR_line_MHz": 37.3}, "Pd4": {"Vzz_1e21_V_per_m2": -8.78, "asymmetry": 0.05, "isotope": "105Pd", "quadrupole_coupling_size_MHz": 140, "highest_NQR_line_MHz": 42.0}}}, "ground_state": {"method": "r²SCAN", "program": "our DFT code", "energy_above_hull_meV_per_atom": 16, "magnetic_order": "none"}, "notes_on_the_results": {"notes": ["In 10²¹ V/m², Vzz comes out as +0.04 (asymmetry 0.00) at Zr. That isn't given as a value, since it changes much with the k-points.", "The gradient at Pd1, Pd2, Pd3 and Pd4 is what is left of large parts that cancel. In our repeats of gradients over 0.3 × 10²¹ V/m² that passed our other checks, our DFT code's and VASP's sizes differed by over a quarter at 3 of 36 sites of Pd and 12 of 55 of Pt.", "At Ti the asymmetry comes out as 0.00, with Vzz along c, and 49Ti's coupling and highest NQR line as 0.168 and 0.036 MHz. Only Vzz is given as a value, and it shows only that the gradient is near zero, since in a metal so small a one may be mostly the k-mesh's noise."]}, "run_times": {"this_property": ["Our DFT code, r²SCAN single point with electric field gradients (12 atoms, 1,014 k-points): 16 s on 16 vCPUs (Intel Xeon).", "Our DFT code, r²SCAN single point with electric field gradients (12 atoms, 486 k-points): 20 s on 4 vCPUs (AMD EPYC).", "Together these used 5.6 vCPU-minutes."]}}